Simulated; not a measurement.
{"formula": "Te", "space_group": "P3_121", "property": "an insulator's quasiparticle gap, as photoemission measures it", "method": {"name": "G₀W₀, starting from the crystal as relaxed in r²SCAN+rVV10", "program": "dft", "settings": {"start": "r²SCAN"}, "as_run": ["G₀W₀ from r²SCAN, by the DFT code, on the structure that r²SCAN+rVV10 relaxed in the DFT code, with the screening's full dependence on frequency and without spin–orbit coupling or phonons."], "by_quantity": ["band gap, least direct gap: G₀W₀ from r²SCAN"], "in_general": "One step of many-body perturbation theory corrects a starting functional's band edges for screened exchange and correlation. Excitons, phonons and spin–orbit coupling, which usually lower absorption edges, are left out. Started from r²SCAN it averaged 0.1 eV above 24 simple solids' measured gaps, and started from HSE06 0.3, scattering by 0.2. From r²SCAN, shallow filled d levels left gaps too narrow, by 1.4 eV in CuCl and 0.5 in ZnO, probably partly because our basis is incomplete. The DFT code calculates the quasiparticle levels. Our own scripts extrapolate them in plane waves and k-points, interpolate the corrections onto the crystal's denser bands, and for heavy atoms may estimate spin–orbit coupling from its effect in r²SCAN."}, "notes": ["G₀W₀ from r²SCAN, by the DFT code, on the structure that r²SCAN+rVV10 relaxed in the DFT code, with the screening's full dependence on frequency and without spin–orbit coupling or phonons."], "caution": "Some of these results are doubtful; see the notes after them.", "structure": {"cell": {"a": 4.466, "c": 5.949}, "sites": [["Te", "3a", 0.2649, 0, "1/3"]], "relaxed_in": "r²SCAN+rVV10", "starting_structure": "a measured one from the Crystallography Open Database"}, "values": {"band_gap_by_G₀W₀_from_r²SCAN_in_eV": 0.51, "least_direct_gap_by_G₀W₀_from_r²SCAN_in_eV": 0.54, "excess_of_the_least_direct_gap_over_the_band_gap_by_G₀W₀_from_r²SCAN_in_eV": 0.03}, "notes_on_the_results": {"notes": ["Band gap by G₀W₀: 0.51 eV, indirect, from a point near k = (0.33, 0.33, 0.47) to H. At their nearest, the two edges' k-points lie 0.03 Å⁻¹ apart. The least direct gap is 0.54 eV, at H. Here k is in the reciprocal axes of the conventional cell.", "In r²SCAN without rVV10, G₀W₀'s two edge states lie 0.32 eV apart. With bare exact exchange in place of r²SCAN's exchange and correlation they would lie 4.1 eV apart, so screening takes back 3.6 eV. The quasiparticles' weights Z are 0.74 at the top and 0.74 at the bottom.", "Convergence: 144 k-points, with the screening and the empty bands cut off at 100 eV, give an unconverged 0.50 eV. Extrapolating the mesh, from 72 and 144 points, changes that by −0.02 eV. Extrapolating the basis, by runs with harder PAW files and cutoffs of up to 400 eV on a coarser mesh, and by a remainder that is fitted to higher cutoffs in small cells, changes it by +0.04 eV. The numerical error is about ±0.06 eV, mostly from the basis.", "Spin–orbit coupling on Te can narrow the gap by tenths of an eV or more where its p or d states form a band edge, above all a degenerate one. It leaves r²SCAN with a least direct gap of 0.14 eV, too narrow to rule out an inversion of the bands, so its effect isn't estimated."], "on_the_method": {"caveats": ["Spin–orbit coupling on Te can narrow the gap by tenths of an eV or more where its p or d states form a band edge, above all a degenerate one. It leaves r²SCAN with a least direct gap of 0.14 eV, too narrow to rule out an inversion of the bands, so its effect isn't estimated.", "The numerical error is about ±0.06 eV, mostly from the basis."], "uncertainty_of_the_calculation": {"band gap": "0.06 eV"}}}, "run_times": {"this_calculation": ["G₀W₀@r²SCAN quasiparticle energies with their ground state, 6 runs (3 atoms): from 5 s (6 k-points, 257 bands, 100 eV screening cutoff) to 2.0 min (6 k-points, 1,890 bands, 400 eV screening cutoff) on 4 vCPUs, summing to 3.5 min.", "r²SCAN+rVV10 single point with band energies (3 atoms, 288 k-points, bands at 24 k-points): 6 s on 4 vCPUs (Intel Xeon Platinum 8488C).", "r²SCAN single point, 2 runs (3 atoms): 4 s (100 k-points) and 4 s (525 k-points) on 4 vCPUs.", "r²SCAN single point with band energies, 5 runs (3 atoms, 288 k-points): from 4 s (bands at 5 k-points) to 12 s (bands at 132 k-points) on 4 vCPUs, summing to 40 s.", "r²SCAN+SOC single point with band energies (3 atoms, 144 k-points, with a search for the band edges over many further k-points): 11 s on 4 vCPUs (AMD EPYC 9R45).", "Together these used 18 vCPU-minutes."]}}